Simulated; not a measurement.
{"formula": "CaMgS2", "space_group": "R-3m", "property": "electronic permittivity and Born charges", "method": {"name": "HSE06 perturbation theory, with the ions held, on the structure from r²SCAN", "program": "dft", "known_error": "In our tests of HSE06 on 19 crystals without moments, the electronic permittivity was typically 2% from the measured one, and at worst 35% too low."}, "notes": ["The indices and the reflectance, at normal incidence, hold well below the gap and above the vibrations, and the polarisability is by Clausius and Mossotti's relation. A single permittivity is a mean over directions, and the single index and the reflectance follow from the mean electronic permittivity. The principal indices are listed lowest first, and the birefringence is their spread.", "Tensors have x along a and y in the plane of a and b, and a Born tensor is that of the atom at its site's listed position, with a row for each direction of the field.", "The structure's stability wasn't tested in HSE06.", "The remaining notes are on the crystal's structure and ground state.", "The gap in r²SCAN is typically 20 to 30% too narrow, by our tests."], "structure": {"cell": {"a": 3.855, "c": 18.884}, "sites": [["Ca", "3a", 0, 0, 0], ["Mg", "3b", 0, 0, 0.5], ["S", "6c", 0, 0, 0.2431]], "relaxed_in": "r²SCAN", "starting_structure": "a calculated one from the Materials Project"}, "values": {"electronic_permittivity": 4.74, "refractive_index": 2.18, "principal_refractive_indices": [2.176, 2.176, 2.182], "birefringence": 0.006, "reflectance_below_the_gap": 0.137, "electronic_polarisability_Å3_per_formula_unit": 10.7, "electronic_permittivity_tensor": [[4.74, 0, 0], [0, 4.74, 0], [0, 0, 4.76]], "born_charges_e": [{"site": "Ca", "mean": 2.34, "tensor": [[2.28, 0, 0], [0, 2.28, 0], [0, 0, 2.45]]}, {"site": "Mg", "mean": 2.36, "tensor": [[2.41, 0, 0], [0, 2.41, 0], [0, 0, 2.25]]}, {"site": "S", "mean": -2.35, "tensor": [[-2.34, 0, 0], [0, -2.34, 0], [0, 0, -2.35]]}]}, "ground_state": {"method": "r²SCAN", "program": "dft", "energy_above_hull_meV_per_atom": 28, "magnetic_order": "none"}, "run_times": {"this_property": ["HSE06 single point (4 atoms, 32 k-points): 3 s on 16 vCPUs (Intel Xeon).", "HSE06 DFPT permittivity and Born charges with their ground state (4 atoms, 32 k-points, further k-points of its own for the field's response): 29 s on 16 vCPUs (Intel Xeon).", "Together these used 8.5 vCPU-minutes."]}}